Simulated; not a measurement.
{"formula": "CrI2·2H2O", "space_group": "C2/m", "property": "electric field gradients and quadrupole couplings", "method": {"name": "r²SCAN+U+rVV10 (U = 1 eV on Cr)", "program": "dft", "known_error": "In our tests on 74 crystals, none a known magnet or with a U, 83 quadrupole couplings lay typically 10% from the measured ones, but small ones can be far off, and in four salts with nearly degenerate d orbitals Fe's Mössbauer splittings were mostly 1.6 to 3 times too large."}, "notes": ["The gradients are for atoms at rest. Vzz is the tensor's principal value of largest size. A coupling is the size of eQVzz/h, for the isotope's tabulated quadrupole moment Q (Stone, IAEA, INDC(NDS)-0833, 2021).", "Spin–orbit coupling is left out, which can move the gradients at and beside I. In our tests it moved some heavy elements' by next to nothing, and Bi's in Bi₂Se₃ by over half.", "The gradients are those of the magnetic state, whose order, uneven filling of the orbitals or slight distortion can give a site a gradient or an asymmetry that the structure's symmetry forbids. Where it makes a site's atoms differ, the largest is given. An NQR line leaves out the hyperfine field of that order, which would split it.", "Our tests had no ²H. Where water or a CH₃, NH₃ or NH₄ group turns, a measured coupling is an average, and can be far smaller.", "The remaining notes are on the crystal's structure and ground state.", "In our tests on oxides, the gap in r²SCAN with a U missed measured ones by 0.5 eV on average, and was about as often too wide as too narrow.", "r²SCAN+U+rVV10 can choose the wrong magnetic order, or give one to a crystal that really has none."], "caution": "The crystal's structure or ground state is in some doubt; see the notes after the results.", "structure": {"cell": {"a": 8.204, "b": 8.887, "c": 4.204, "beta": 96.64}, "sites": [["Cr", "2a", 0, 0, 0], ["O", "4g", 0, 0.2274, 0], ["H", "8j", 0.0752, 0.292, 0.1357], ["I", "4i", 0.2531, 0, 0.5841]], "relaxed_in": "r²SCAN+U+rVV10 (U = 1 eV on Cr)", "starting_structure": "a calculated one from the Alexandria database"}, "values": {"sites": {"Cr": {"Vzz_1e21_V_per_m2": 3.75, "asymmetry": 0.71, "isotope": "53Cr", "quadrupole_coupling_size_MHz": 13.6, "highest_NQR_line_MHz": 7.36}, "O": {"Vzz_1e21_V_per_m2": -16.5, "asymmetry": 0.54, "isotope": "17O", "quadrupole_coupling_size_MHz": 10.2, "highest_NQR_line_MHz": 2.92}, "H": {"Vzz_1e21_V_per_m2": 3.7, "asymmetry": 0.15, "isotope": "2H", "quadrupole_coupling_size_MHz": 0.256, "highest_NQR_line_MHz": 0.201}, "I": {"Vzz_1e21_V_per_m2": -12.7, "asymmetry": 0.21, "Vzz_axis": "along b", "isotope": "127I", "quadrupole_coupling_size_MHz": 212, "highest_NQR_line_MHz": 63.0}}}, "ground_state": {"method": "r²SCAN+U+rVV10", "program": "dft", "energy_above_hull_meV_per_atom": 12, "magnetic_order": "ferromagnetic"}, "notes_on_the_results": {"notes": ["By Löwdin's projections, I's p orbital along the axis of Vzz holds 1.89 electrons, and the two across it 1.81 each on average. These counts move charge from anions to cations, so they compare only between sites with like neighbours, and to about 0.03 electron. In our tests an imbalance of under 0.2 electron followed the gradient poorly.", "The remaining notes are on the crystal's structure and ground state.", "The crystal's relaxation moved far from the starting structure.", "The electrons with a U may settle in several states, and this is the lowest that a search found in this cell."]}, "run_times": {"this_property": ["r²SCAN+U+rVV10 single point with electric field gradients (9 atoms, 320 k-points, spin-polarised): 11 s on 16 vCPUs (AMD EPYC).", "r²SCAN+U+rVV10 single point (9 atoms, 320 k-points, spin-polarised): 40 s on 16 vCPUs (Intel Xeon).", "Together these used 14 vCPU-minutes."]}}